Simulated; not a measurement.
{"material": "amorphous Al₀.₈Hf₀.₂O₁.₆ on monolayer WS₂", "family": "amorphous insulators on monolayer channels", "design": {"channel": "WS2", "host": "Al", "guest": "Hf", "share": 0.2, "nitrogen": 0}, "what": "one periodic stack of amorphous Al₀.₈Hf₀.₂O₁.₆ and monolayer WS₂, with two interfaces", "formula": "Al40Hf10W12H8O84S24", "method": "A stack is periodic, with one perfect trigonal prismatic sheet of 12 formula units between the two faces of a film of the insulator. The film was melted and quenched alone by the learned potential PET-MAD, with every mass set to 25 u, and four hydrogens on each face, which extra anions balance (two H₂O in an oxide). Restraints kept it within 21 Å, the anions apart, and each hydrogen on an anion near its face. That potential, with D3's dispersion, laid the sheet on the film and set the stack's height. Then r²SCAN+rVV10 relaxed its atoms for up to about eight steps at Γ, and r²SCAN at one other k-point lined up the sheet and the film's middle by the potentials at their atoms. The insulator's edges are medians over 6 cells of the glass alone, which PET-MAD quenched and r²SCAN relaxed. They are from PBE0 with 1/ε∞ of exact exchange, in one snapshot of PET-MAD's zero-point and 300 K vibrations. The sheet is cut from the 2H crystal, as r²SCAN+rVV10 relaxes that. Its edges are the free sheet's in HSE06, each moved as spin–orbit coupling moves r²SCAN's. The code is our DFT code, but for the crystal, the spin–orbit shifts and the glass's ε∞, which are VASP's.", "check_against_measurements": {"summary": "This method failed its check, against 20 barriers for holes by photoemission on MoS₂ and WS₂ of one or more layers. A change of insulator was 1.31 eV off (root mean square), where 0.5 was allowed and predicting no change gives 1.28. The values were 1.0 eV off, and the worst, one each of TiO₂ and ZnO, 2.5 eV. Three changes of channel on silica were 0.95 eV off, against 0.57. Six conduction edges by internal photoemission were from 0.4 eV too low to 1.4 eV too high. These figures are from before hydrogen was tethered to the anions in the melt. The channel's gap, which the barrier for electrons subtracts, is unchecked, as are the density, the permittivity and the bonds.", "properties": {}}, "caveats": ["The barriers rest on the dipoles of the film's faces, which the potential and the assumed amount of hydrogen set, and the standard errors leave that out. The potential feels no long-range field, and nothing keeps a film unpolarised. So a stack's barriers are for the film's middle, between faces whose own can differ by 2 eV. An insulator that is grown on a sheet may meet it quite differently, and its screening of the sheet's gap isn't included.", "A stack has a gap if r²SCAN gives it over 0.3 eV at its one k-point. The others are averaged in, and the mean is unsound if they are the majority.", "By our own rule, a cell is partly crystallised if its cations' strongest Bragg peak is over half a perfect crystal's. Glassy ones have 0.15 to 0.4 of it, and some lie between.", "The hybrid's gaps of these glasses can miss those of real films by about 2 eV either way. Silica's is 9.9 eV against a measured 8.9 (Afanas'ev and Stesmans, 2000).", "The quick quench leaves defects in some films, such as molecules of water, or silicon with under four anions."], "against_photoemission": "This very pair wasn't compared. In the check's Al₂O₃ on monolayer WS₂, the barrier for holes is 0.32 eV above one group's measured value. This design may miss by another amount.", "this_stack": {"electron_barrier_ev": 2.354, "hole_barrier_ev": 2.633, "r2scan_gap_at_one_k_point_ev": 2.446}, "mean_of_all_stacks": {"electron_barrier_ev": 1.955, "hole_barrier_ev": 3.032, "percent_with_a_gap": 100.0}, "partly_crystallised": false, "strongest_bragg_peak_of_the_cations": 0.208, "closest_pair_across_without_hydrogen": {"atoms": "S–O", "angstrom": 3.13}, "hydrogens_on_no_anion": 0, "oxygens_with_two_or_more_hydrogens": 1, "quench_ps": 13.8, "structure_from_learned_potential": {"lattice_angstrom": [[10.97, 0.0, 0.0], [-5.485, 9.5, 0.0], [0.0, 0.0, 24.314]], "sites_fractional": [["W", 0.1764, 0.6852, 0.0614], ["S", 0.8423, 0.3503, 0.9974], ["S", 0.8425, 0.3516, 0.1258], ["W", 0.3431, 0.0187, 0.0619], ["S", 0.0094, 0.6855, 0.9972], ["S", 0.0098, 0.6841, 0.126], ["W", 0.1761, 0.1848, 0.0622], ["S", 0.8449, 0.8543, 0.9998], ["S", 0.8428, 0.8514, 0.1266], ["W", 0.3431, 0.5192, 0.0613], ["S", 0.0084, 0.1841, 0.9988], ["S", 0.0102, 0.1863, 0.1266], ["W", 0.5094, 0.8518, 0.0615], ["S", 0.1756, 0.5177, 0.9972], ["S", 0.1771, 0.5189, 0.1256], ["W", 0.5103, 0.3513, 0.0619], ["S", 0.176, 0.0188, 0.9979], ["S", 0.177, 0.0192, 0.1265], ["W", 0.6761, 0.6845, 0.0623], ["S", 0.3433, 0.3511, 0.9979], ["S", 0.344, 0.3539, 0.1253], ["W", 0.8422, 0.0191, 0.063], ["S", 0.5105, 0.6855, 0.9972], ["S", 0.5091, 0.6851, 0.1258], ["W", 0.6751, 0.1844, 0.0619], ["S", 0.3432, 0.8525, 0.997], ["S", 0.3427, 0.8514, 0.1258], ["W", 0.843, 0.5183, 0.0615], ["S", 0.5095, 0.185, 0.9976], ["S", 0.5094, 0.185, 0.1265], ["W", 0.0109, 0.8516, 0.0625], ["S", 0.6766, 0.5186, 0.9973], ["S", 0.6767, 0.5185, 0.1262], ["W", 0.0096, 0.3519, 0.0619], ["S", 0.6771, 0.0188, 0.9977], ["S", 0.6748, 0.0181, 0.1266], ["O", 0.363, 0.3328, 0.3405], ["O", 0.7333, 0.1802, 0.5367], ["Al", 0.0959, 0.6874, 0.4226], ["O", 0.9848, 0.2364, 0.4593], ["Al", 0.2762, 0.9784, 0.3893], ["O", 0.074, 0.0461, 0.7056], ["O", 0.5634, 0.1503, 0.8763], ["O", 0.3078, 0.6981, 0.588], ["O", 0.8728, 0.6478, 0.5842], ["Al", 0.0042, 0.2227, 0.851], ["O", 0.1055, 0.8547, 0.4144], ["O", 0.3733, 0.2699, 0.6328], ["O", 0.5121, 0.8003, 0.3081], ["Al", 0.1576, 0.4511, 0.3959], ["Al", 0.6563, 0.5742, 0.4115], ["O", 0.6725, 0.419, 0.5276], ["Al", 0.6798, 0.2799, 0.4949], ["O", 0.8104, 0.0865, 0.7271], ["O", 0.4172, 0.6652, 0.5102], ["Al", 0.6653, 0.9625, 0.2871], ["Al", 0.7108, 0.8858, 0.4378], ["Al", 0.681, 0.144, 0.6076], ["O", 0.0307, 0.5538, 0.6334], ["O", 0.9372, 0.7803, 0.302], ["O", 0.291, 0.5817, 0.7752], ["O", 0.5362, 0.7727, 0.4207], ["O", 0.4557, 0.1202, 0.3631], ["Hf", 0.5456, 0.7743, 0.5734], ["Hf", 0.2163, 0.8539, 0.7571], ["Al", 0.774, 0.2327, 0.7185], ["Al", 0.2447, 0.464, 0.8346], ["O", 0.7062, 0.3549, 0.6959], ["O", 0.6975, 0.2073, 0.7885], ["O", 0.1676, 0.3211, 0.8912], ["Al", 0.1161, 0.9391, 0.657], ["O", 0.2732, 0.2449, 0.2477], ["Al", 0.7711, 0.9147, 0.8518], ["Hf", 0.7625, 0.629, 0.8222], ["O", 0.7333, 0.675, 0.4724], ["Hf", 0.4394, 0.2808, 0.4101], ["O", 0.1651, 0.8467, 0.6003], ["O", 0.3767, 0.6364, 0.8634], ["O", 0.7817, 0.3061, 0.3406], ["Al", 0.0377, 0.7535, 0.548], ["O", 0.6043, 0.8976, 0.8371], ["O", 0.2722, 0.2682, 0.5221], ["Al", 0.1201, 0.2846, 0.5119], ["O", 0.5147, 0.5463, 0.2525], ["Al", 0.909, 0.9997, 0.742], ["O", 0.3101, 0.3579, 0.8042], ["O", 0.0516, 0.4022, 0.8331], ["O", 0.8779, 0.5963, 0.7693], ["O", 0.6034, 0.0905, 0.6865], ["O", 0.6626, 0.663, 0.3531], ["O", 0.2391, 0.7158, 0.7017], ["Al", 0.6579, 0.95, 0.6908], ["O", 0.7447, 0.8547, 0.2702], ["O", 0.2392, 0.1216, 0.4001], ["Hf", 0.3718, 0.4555, 0.6371], ["O", 0.6081, 0.0764, 0.2717], ["O", 0.1926, 0.9878, 0.8038], ["Al", 0.5951, 0.6912, 0.2937], ["O", 0.978, 0.9235, 0.613], ["Al", 0.6046, 0.679, 0.7092], ["Hf", 0.8724, 0.211, 0.3864], ["O", 0.7683, 0.8596, 0.6874], ["O", 0.54, 0.1861, 0.5984], ["O", 0.7448, 0.7524, 0.8866], ["O", 0.04, 0.5158, 0.3904], ["Al", 0.4493, 0.7579, 0.7967], ["O", 0.9864, 0.859, 0.5082], ["Al", 0.4805, 0.4257, 0.7757], ["O", 0.1197, 0.4155, 0.5601], ["O", 0.833, 0.4634, 0.8576], ["O", 0.7278, 0.7602, 0.5766], ["O", 0.6037, 0.6208, 0.7808], ["O", 0.2182, 0.4693, 0.4659], ["Al", 0.2261, 0.5918, 0.5264], ["Al", 0.9049, 0.9386, 0.549], ["Al", 0.8783, 0.9255, 0.3273], ["O", 0.2962, 0.8201, 0.3888], ["Hf", 0.2134, 0.1517, 0.7669], ["Hf", 0.4525, 0.2926, 0.5512], ["O", 0.8994, 0.626, 0.4161], ["O", 0.4787, 0.4754, 0.4394], ["Al", 0.833, 0.1184, 0.5009], ["Al", 0.4098, 0.5884, 0.445], ["O", 0.7306, 0.0574, 0.434], ["Al", 0.1714, 0.5361, 0.7212], ["O", 0.036, 0.1498, 0.7915], ["O", 0.5424, 0.8012, 0.7324], ["O", 0.8643, 0.0804, 0.8803], ["O", 0.0887, 0.2895, 0.3609], ["Al", 0.8244, 0.7722, 0.6374], ["O", 0.8598, 0.8932, 0.4031], ["O", 0.81, 0.0504, 0.3335], ["Al", 0.0265, 0.3905, 0.6229], ["O", 0.1772, 0.4255, 0.6677], ["Al", 0.9676, 0.5017, 0.8086], ["O", 0.5667, 0.3182, 0.2738], ["Al", 0.6689, 0.3094, 0.8429], ["O", 0.8522, 0.2605, 0.6411], ["Al", 0.5689, 0.0404, 0.8265], ["Al", 0.4331, 0.3755, 0.2735], ["O", 0.3251, 0.5821, 0.3772], ["Al", 0.9266, 0.797, 0.4393], ["O", 0.4575, 0.4838, 0.7078], ["O", 0.0555, 0.0361, 0.3135], ["Al", 0.7089, 0.5942, 0.5427], ["Al", 0.4163, 0.7654, 0.3688], ["O", 0.9812, 0.4508, 0.7363], ["O", 0.1151, 0.6841, 0.8174], ["O", 0.5171, 0.4978, 0.5702], ["Al", 0.1793, 0.1938, 0.3406], ["O", 0.1183, 0.6728, 0.4998], ["O", 0.9733, 0.1247, 0.546], ["O", 0.6495, 0.4156, 0.3912], ["O", 0.5984, 0.4222, 0.8273], ["O", 0.2909, 0.0083, 0.6932], ["O", 0.6348, 0.9591, 0.6137], ["O", 0.4017, 0.9006, 0.7943], ["O", 0.7489, 0.9253, 0.5098], ["Hf", 0.4875, 0.1934, 0.6795], ["O", 0.4283, 0.2518, 0.7485], ["O", 0.5067, 0.6687, 0.6421], ["Hf", 0.8744, 0.5557, 0.6879], ["O", 0.7318, 0.6202, 0.6786], ["Al", 0.1963, 0.7201, 0.6327], ["O", 0.844, 0.8665, 0.796], ["Al", 0.8295, 0.4481, 0.3926], ["O", 0.805, 0.3263, 0.444], ["O", 0.4914, 0.2036, 0.4795], ["O", 0.0352, 0.7783, 0.6967], ["Al", 0.6016, 0.197, 0.3144], ["H", 0.0249, 0.8678, 0.2923], ["H", 0.2434, 0.218, 0.2104], ["H", 0.6444, 0.3763, 0.2499], ["H", 0.8881, 0.741, 0.2679], ["H", 0.1798, 0.6974, 0.8467], ["H", 0.7452, 0.7446, 0.9262], ["H", 0.4219, 0.6599, 0.8989], ["H", 0.2227, 0.2806, 0.904]]}, "structure_after_r2scan": {"lattice_angstrom": [[10.97, 0.0, 0.0], [-5.485, 9.5, 0.0], [0.0, 0.0, 24.314]], "sites_fractional": [["W", 0.2046, 0.7151, 0.0712], ["S", 0.8711, 0.3812, 0.0065], ["S", 0.8709, 0.3817, 0.1358], ["W", 0.3714, 0.0487, 0.0711], ["S", 0.0378, 0.715, 0.0066], ["S", 0.0376, 0.7147, 0.1358], ["W", 0.2039, 0.2148, 0.0711], ["S", 0.8717, 0.8829, 0.0072], ["S", 0.8712, 0.8813, 0.1362], ["W", 0.3709, 0.5485, 0.0712], ["S", 0.0359, 0.2138, 0.0072], ["S", 0.0376, 0.215, 0.1361], ["W", 0.5378, 0.8822, 0.0712], ["S", 0.204, 0.5481, 0.0065], ["S", 0.2047, 0.5485, 0.1359], ["W", 0.5378, 0.3815, 0.0711], ["S", 0.2043, 0.0483, 0.0066], ["S", 0.2045, 0.0483, 0.1358], ["W", 0.7045, 0.7152, 0.0715], ["S", 0.3709, 0.3815, 0.0065], ["S", 0.3712, 0.3818, 0.1353], ["W", 0.8703, 0.0481, 0.0718], ["S", 0.5376, 0.7154, 0.0067], ["S", 0.5375, 0.7154, 0.1358], ["W", 0.7043, 0.2149, 0.0712], ["S", 0.3712, 0.8821, 0.0065], ["S", 0.3711, 0.882, 0.1358], ["W", 0.8712, 0.5481, 0.0711], ["S", 0.538, 0.2151, 0.0065], ["S", 0.5379, 0.2151, 0.1357], ["W", 0.0377, 0.8816, 0.0713], ["S", 0.7045, 0.5482, 0.0066], ["S", 0.7046, 0.5482, 0.1358], ["W", 0.0377, 0.3816, 0.0713], ["S", 0.7045, 0.0485, 0.0066], ["S", 0.7037, 0.0482, 0.1362], ["O", 0.3625, 0.3377, 0.3434], ["O", 0.7321, 0.175, 0.5344], ["Al", 0.0875, 0.678, 0.419], ["O", 0.9826, 0.2349, 0.4557], ["Al", 0.2664, 0.9689, 0.3856], ["O", 0.0673, 0.0373, 0.7039], ["O", 0.5555, 0.1432, 0.8742], ["O", 0.302, 0.6855, 0.5864], ["O", 0.8668, 0.6398, 0.582], ["Al", 0.001, 0.2169, 0.8502], ["O", 0.0982, 0.8466, 0.4133], ["O", 0.3675, 0.2661, 0.6288], ["O", 0.5023, 0.7939, 0.3045], ["Al", 0.1515, 0.4433, 0.3935], ["Al", 0.6472, 0.5644, 0.4084], ["O", 0.6665, 0.4126, 0.5249], ["Al", 0.6744, 0.2718, 0.4928], ["O", 0.8038, 0.0782, 0.7256], ["O", 0.4135, 0.6661, 0.5062], ["Al", 0.6558, 0.9577, 0.2847], ["Al", 0.7054, 0.882, 0.4344], ["Al", 0.6779, 0.1382, 0.6051], ["O", 0.0256, 0.5444, 0.6303], ["O", 0.926, 0.772, 0.3014], ["O", 0.2856, 0.5773, 0.774], ["O", 0.531, 0.7703, 0.4165], ["O", 0.4461, 0.1105, 0.3632], ["Hf", 0.5426, 0.7697, 0.57], ["Hf", 0.2113, 0.8472, 0.7546], ["Al", 0.7664, 0.2234, 0.7165], ["Al", 0.2406, 0.4587, 0.8329], ["O", 0.7006, 0.3463, 0.6939], ["O", 0.6906, 0.1997, 0.7865], ["O", 0.1659, 0.3171, 0.89], ["Al", 0.1097, 0.9302, 0.6547], ["O", 0.249, 0.2485, 0.2583], ["Al", 0.7679, 0.9092, 0.8513], ["Hf", 0.7568, 0.6218, 0.8208], ["O", 0.729, 0.6674, 0.469], ["Hf", 0.4223, 0.2716, 0.4123], ["O", 0.1586, 0.837, 0.5979], ["O", 0.3764, 0.6302, 0.8614], ["O", 0.7711, 0.2992, 0.3377], ["Al", 0.0316, 0.7439, 0.5451], ["O", 0.6014, 0.8922, 0.8353], ["O", 0.2731, 0.2578, 0.51], ["Al", 0.1199, 0.2783, 0.5067], ["O", 0.5011, 0.5404, 0.2496], ["Al", 0.9026, 0.9913, 0.7405], ["O", 0.3044, 0.3522, 0.8018], ["O", 0.0468, 0.3961, 0.8317], ["O", 0.8673, 0.5877, 0.7666], ["O", 0.597, 0.0822, 0.6837], ["O", 0.6517, 0.6515, 0.3495], ["O", 0.2342, 0.7088, 0.6989], ["Al", 0.6529, 0.942, 0.6885], ["O", 0.7351, 0.8492, 0.2673], ["O", 0.228, 0.1113, 0.3924], ["Hf", 0.3672, 0.4536, 0.6343], ["O", 0.5977, 0.0718, 0.2697], ["O", 0.1905, 0.983, 0.801], ["Al", 0.5865, 0.6856, 0.2909], ["O", 0.9727, 0.9168, 0.6104], ["Al", 0.6, 0.6718, 0.7067], ["Hf", 0.8679, 0.2087, 0.3829], ["O", 0.7643, 0.8521, 0.6857], ["O", 0.5379, 0.1817, 0.5956], ["O", 0.7421, 0.7479, 0.8869], ["O", 0.0325, 0.506, 0.388], ["Al", 0.4459, 0.7515, 0.7946], ["O", 0.9794, 0.849, 0.5056], ["Al", 0.4747, 0.4196, 0.7732], ["O", 0.1223, 0.4056, 0.5586], ["O", 0.8259, 0.4565, 0.8554], ["O", 0.7234, 0.7536, 0.5736], ["O", 0.5996, 0.6135, 0.7783], ["O", 0.2149, 0.4632, 0.4636], ["Al", 0.222, 0.5838, 0.5237], ["Al", 0.9004, 0.9309, 0.5458], ["Al", 0.8705, 0.9201, 0.3238], ["O", 0.2847, 0.8103, 0.3839], ["Hf", 0.2081, 0.1459, 0.7644], ["Hf", 0.4491, 0.288, 0.5481], ["O", 0.8903, 0.6172, 0.4111], ["O", 0.4744, 0.4727, 0.4394], ["Al", 0.8317, 0.1139, 0.4974], ["Al", 0.4054, 0.5858, 0.4418], ["O", 0.7293, 0.0545, 0.4315], ["Al", 0.1665, 0.5303, 0.7198], ["O", 0.0307, 0.1422, 0.7903], ["O", 0.5371, 0.7932, 0.7301], ["O", 0.8632, 0.074, 0.8806], ["O", 0.082, 0.2841, 0.3565], ["Al", 0.8191, 0.7649, 0.6346], ["O", 0.8525, 0.8858, 0.3996], ["O", 0.8, 0.0442, 0.3311], ["Al", 0.0234, 0.3817, 0.6206], ["O", 0.1724, 0.419, 0.6666], ["Al", 0.9608, 0.4943, 0.8067], ["O", 0.5425, 0.3, 0.2708], ["Al", 0.6615, 0.3021, 0.8406], ["O", 0.8487, 0.2526, 0.6392], ["Al", 0.5627, 0.0331, 0.8249], ["Al", 0.4255, 0.375, 0.2761], ["O", 0.3186, 0.5762, 0.3749], ["Al", 0.9186, 0.7884, 0.4362], ["O", 0.4501, 0.4784, 0.7053], ["O", 0.0441, 0.0313, 0.307], ["Al", 0.7035, 0.5882, 0.5395], ["Al", 0.4076, 0.7588, 0.3654], ["O", 0.9773, 0.4473, 0.7346], ["O", 0.1061, 0.6777, 0.8146], ["O", 0.5098, 0.4932, 0.5665], ["Al", 0.1746, 0.1913, 0.3329], ["O", 0.1113, 0.6628, 0.4973], ["O", 0.9735, 0.1173, 0.5408], ["O", 0.6346, 0.4022, 0.3898], ["O", 0.5909, 0.4148, 0.8252], ["O", 0.2862, 0.0013, 0.6901], ["O", 0.6323, 0.9529, 0.611], ["O", 0.3965, 0.8924, 0.7924], ["O", 0.7441, 0.919, 0.5067], ["Hf", 0.4814, 0.1868, 0.6761], ["O", 0.4228, 0.2472, 0.7448], ["O", 0.5058, 0.6649, 0.639], ["Hf", 0.8681, 0.5476, 0.6848], ["O", 0.7253, 0.6118, 0.6754], ["Al", 0.1907, 0.7107, 0.6299], ["O", 0.8388, 0.8589, 0.7953], ["Al", 0.816, 0.4381, 0.3899], ["O", 0.7982, 0.3199, 0.4415], ["O", 0.4868, 0.1935, 0.4785], ["O", 0.0296, 0.7701, 0.6947], ["Al", 0.5888, 0.1896, 0.3142], ["H", 0.0097, 0.8518, 0.2851], ["H", 0.195, 0.1889, 0.2285], ["H", 0.5835, 0.3089, 0.2347], ["H", 0.8693, 0.7101, 0.2721], ["H", 0.1695, 0.6938, 0.8448], ["H", 0.7195, 0.7269, 0.9252], ["H", 0.423, 0.6549, 0.8965], ["H", 0.2221, 0.2763, 0.9006]]}, "definitions": "The barrier for holes is the channel's valence edge less the insulator's, and that for electrons is the insulator's conduction edge less the channel's. By our own rule, the glass's valence edge passes over one filled level for every 20 anions, which in oxides usually puts it 0.2 to 0.7 eV under the highest, and with nitrogen can put it further. Its conduction edge passes over up to as many empty levels that are spread over fewer than ten atoms.", "run_times": ["r²SCAN and HSE06 on the channel in our DFT code, 2 runs (3 to 12 atoms): 22 to 28 s each on 16 vCPUs (AMD EPYC, Intel Xeon).", "melt, quench and vibrations of the glass with PET-MAD, 6 runs (117 atoms): 940 to 1,363 s each on 4 vCPUs (Intel Xeon).", "r²SCAN relaxation of the glass in our DFT code, 6 runs (117 atoms): 84 to 136 s each on 16 vCPUs (AMD EPYC).", "levels of the glass in our DFT code, once with HSE06 and twice with dielectric-dependent PBE0, 6 runs (117 atoms): 218 to 411 s each on 16 vCPUs (AMD EPYC).", "melt and quench of the film with PET-MAD, 16 runs (142 atoms): 1,001 to 2,588 s each on 4 vCPUs (AMD EPYC, Intel Xeon).", "relaxation of the sheet on the film with PET-MAD and D3, 16 runs (178 atoms): 310 to 1,304 s each on 4 vCPUs (AMD EPYC, Intel Xeon).", "r²SCAN+rVV10 relaxation of the stack in our DFT code, 16 runs (178 atoms): 63 to 173 s each on 16 vCPUs (AMD EPYC, Intel Xeon)."]}